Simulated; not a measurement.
{"formula": "CuSe6Cl2", "space_group": "P-1", "property": "band gap", "method": {"name": "HSE06, without phonons or spin–orbit coupling", "program": "dft", "known_error": "In our tests on 44 magnetic insulators of 3d metals, HSE06 missed the measured gap, mostly an edge of absorption, by 0.7 eV on average, and was usually too wide."}, "notes": ["Whether the gap is direct is judged in the zone of the magnetic cell, which is twice as large as the crystal's primitive cell and folds its bands.", "The remaining notes are on the crystal's structure and ground state.", "r²SCAN binds monovalent Cu in halides too weakly against divalent Cu and the metal, by 0.3 to 0.5 eV for each Cu atom in our tests against measurement. So it makes the real CuCl, CuBr and CuI unstable, and halides with less Cu too stable.", "r²SCAN+rVV10 can choose the wrong magnetic order, or give one to a crystal that really has none."], "caution": "The crystal's structure or ground state is in some doubt; see the notes after the results.", "values": {"band_gap_eV": 1.36, "gap_type": "indirect", "least_direct_gap_eV": 1.42, "sizes_of_the_largest_moments_within_atomic_spheres_μB": {"Cu": 0.52}}, "structure": {"cell": {"a": 4.102, "b": 7.599, "c": 7.828, "alpha": 68.15, "beta": 87.21, "gamma": 82.31}, "sites": [["Cu", "1a", 0, 0, 0], ["Se", "2i", 0.0687, 0.5215, 0.7688], ["Se", "2i", 0.1589, 0.726, 0.284], ["Se", "2i", 0.1753, 0.2194, 0.4795], ["Cl", "2i", 0.4068, 0.8629, 0.8691]], "relaxed_in": "r²SCAN+rVV10", "starting_structure": "a calculated one, made by putting other elements into a structure from the Materials Project or the Crystallography Open Database and relaxing it with the learned potential PET-OMat"}, "ground_state": {"method": "r²SCAN+rVV10", "program": "dft", "energy_above_hull_meV_per_atom": 29, "band_gap_eV": 0.54, "magnetic_order": "antiferromagnetic"}, "notes_on_the_results": {"notes": ["The remaining notes are on the crystal's structure and ground state.", "The crystal's relaxation moved far from the starting structure."]}, "run_times": {"this_property": ["HSE06 single point with band energies (18 atoms, 20 k-points, bands at 11 k-points, spin-polarised): 84 s on 16 vCPUs (Intel Xeon)."]}}